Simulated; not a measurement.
{"formula": "LiZnPSe4", "space_group": "I-4", "property": "band gap", "method": {"name": "HSE06, without phonons or spin–orbit coupling, but for the values that name the coupling", "program": "dft", "known_error": "In our tests on 150 semiconductors to which it gave 1 to 4 eV, HSE06 missed the measured gap by 0.3 eV on average, and was up to about 1 eV too narrow in ionic ones."}, "notes": ["Coordinates of k are in the reciprocal axes of the conventional cell."], "structure": {"cell": {"a": 6.021, "c": 9.38}, "sites": [["Li", "2a", 0, 0, 0], ["Zn", "2b", 0, 0, 0.5], ["P", "2c", 0, 0.5, 0.25], ["Se", "8g", 0.2213, 0.2666, 0.3647]], "relaxed_in": "r²SCAN+rVV10", "starting_structure": "a calculated one, made by putting other elements into a structure from the Materials Project or the Crystallography Open Database and relaxing it with the learned potential PET-OMat"}, "values": {"band_gap_eV": 2.6, "gap_type": "indirect", "valence_top_at": "zone-boundary point k = (0.5, 0.5, 0)", "conduction_bottom_at": "zone-boundary point k = (0, 0, 1)", "least_direct_gap_eV": 3.06, "least_direct_gap_at": "zone-boundary point k = (0.5, 0.5, 0)", "band_gap_with_spin_orbit_eV": 2.59}, "ground_state": {"method": "r²SCAN+rVV10", "program": "dft", "energy_above_hull_meV_per_atom": 23, "band_gap_eV": 1.96, "magnetic_order": "none"}, "notes_on_the_results": {"notes": ["The gap with spin–orbit coupling is HSE06's, less the 0.01 eV that the coupling takes from the gap in r²SCAN on this structure."]}, "run_times": {"this_property": ["HSE06 single point with band energies (7 atoms, 4×4×4 k-mesh, bands at 2 k-points): 23 s on 16 vCPUs (Intel Xeon).", "r²SCAN single point, 2 runs (7 atoms): 5 s (4×4×4 k-mesh) and 12 s (6×6×6 k-mesh) on 4 vCPUs (Intel Xeon).", "r²SCAN single point with band energies, 2 runs (7 atoms, 4×4×4 k-mesh): 12 s (bands at 62 k-points) and 17 s (bands at 18 k-points) on 4 vCPUs (Intel Xeon).", "r²SCAN+SOC single point with band energies (7 atoms, 4×4×4 k-mesh, with a search for the band edges over many further k-points): 39 s on 16 vCPUs (Intel Xeon).", "Together these used 20 vCPU-minutes.", "Of these, the runs added for a study of the band edges with spin–orbit coupling (methods run: r²SCAN, r²SCAN+SOC) used 13 vCPU-minutes.", "A calculation may also rest on runs that weren't added for it."]}}